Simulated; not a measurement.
{"formula": "BaPd2SbP", "space_group": "I4/mmm", "property": "relaxed structure and formation energy", "method": {"name": "r²SCAN", "program": "dft", "known_error": "On compounds other than oxides and halides in our tests, it missed measured formation enthalpies by 0.06 eV per atom and volumes by 1.6% on average. Its competing phases and elements may have used any of our builds. Put on one zero, their energies agreed within 0.13 meV per atom in nine of ten, but about one magnetic run in fifty ended in another state."}, "notes": ["A learned potential took the relaxation's first steps, and DFT finished it. No distortion of lower symmetry was looked for, except any that an order of spins or orbitals brings, so the crystal may be unstable against one.", "The values with spin–orbit coupling rest on a further run, with no atom moved. All the others leave it out.", "The hull is built from a list of measured and predicted phases of these elements, in the same method. Most of those were relaxed by a learned potential and then loosely by DFT, which in a few left the potential's cell as it was.", "In our tests the cohesive energies of 22 transition metals missed by 0.4 eV per atom on average, and a compound carries its elements' errors in proportion.", "The states at the Fermi level are averaged over about 0.1 eV.", "A label such as Pd1 counts that element's sites, in the structure's order.", "Our list of phases has no other structure of this formula, so none was compared."], "structure": {"cell": {"a": 4.58, "c": 21.191}, "sites": [["Ba", "4e", 0, 0, 0.1334], ["Pd", "4c", 0, 0.5, 0], ["Pd", "4e", 0, 0, 0.2933], ["Sb", "4e", 0, 0, 0.4289], ["P", "4d", 0, 0.5, 0.25]], "relaxed_in": "r²SCAN", "before_relaxation": {"source": "a calculated one, made by putting other elements into a structure from the Materials Project or the Crystallography Open Database and relaxing it with the learned potential PET-OMat", "space_group": "I4/mmm", "cell": {"a": 4.576, "c": 21.553}, "sites": [["Ba", "4e", 0, 0, 0.1346], ["Pd", "4c", 0, 0.5, 0], ["Pd", "4e", 0, 0, 0.2943], ["Sb", "4e", 0, 0, 0.4287], ["P", "4d", 0, 0.5, 0.25]]}}, "values": {"formation_energy_eV_per_atom": -0.854, "energy_above_hull_meV_per_atom": 31, "cohesive_energy_eV_per_atom": 4.09, "band_gap_eV": 0.0, "states_at_fermi_level_per_eV_per_atom": 0.36, "unenhanced_sommerfeld_coefficient_mJ_per_K2_per_mol_of_atoms": 0.85, "density_g_per_cm3": 7.51, "volume_Å3_per_atom": 22.23, "magnetic_order": "none", "formation_energy_with_spin_orbit_eV_per_atom": -0.851, "band_gap_with_spin_orbit_eV": 0.0, "states_at_fermi_level_with_spin_orbit_per_eV_per_atom": 0.37, "dimensions_of_bonding": 3, "is_polar": false, "nearest_neighbours_Å": {"Pd–P": 2.47, "Pd–Sb": 2.74, "Ba–P": 3.37}, "neighbours": {"Ba": "4 P at 3.37 Å, 1 Pd at 3.39 Å and 4 Sb at 3.50 Å", "Pd1": "4 Sb at 2.74 Å and 4 Pd at 3.24 Å", "Pd2": "4 P at 2.47 Å and 1 Sb at 2.87 Å [PdP₄, all to one side, with angles of 82 and 136°]", "Sb": "5 Pd (4 at 2.74 and 1 at 2.87 Å), 1 Sb at 3.01 Å and 4 Ba at 3.50 Å", "P": "4 Pd at 2.47 Å and 4 Ba at 3.37 Å [PPd₄Ba₄ triangular dodecahedron]"}, "lowest_mixture_of_other_formulas": [{"formula": "BaPd2P2", "space_group": "P4/mmm", "share_of_atoms": 0.5, "formation_energy_eV_per_atom": -0.903, "structure_is_from": "the Materials Project"}, {"formula": "BaPd2Sb2", "space_group": "P4/nmm", "share_of_atoms": 0.5, "formation_energy_eV_per_atom": -0.866, "structure_is_from": "the Materials Project"}], "energy_above_that_mixture_meV_per_atom": 31}, "notes_on_the_results": {"notes": ["Through its 4 P, Ba shares a face with 1 Pd, edges with 4 Ba and 4 Pd, and corners with 4 Ba (Ba–P–Ba 86°) and 4 Pd. Through its 4 P, Pd2 shares a face with 1 Ba, edges with 4 Ba and 4 Pd, and corners with 4 Ba and 4 Pd (Pd–P–Pd 136°). That count leaves out Sb.", "The formation energy is relative to bcc Ba, fcc Pd (ferromagnetic in r²SCAN, unlike the real metal; the moments lower that metal by about 10 meV per Pd atom), rhombohedral Sb and black P (measured enthalpies usually start from red P or else from white P, which lies higher).", "No lower state came from starting with parallel or opposed spins."]}, "run_times": {"relaxation_and_ground_state": ["The learned potential PET-MAD, first guess at the structure, which DFT may not use (10 atoms): 10 s on 4 vCPUs (AMD EPYC).", "r²SCAN single point, 9 runs: from 9 s (10 atoms, 144 k-points, light settings) to 51 s (20 atoms, 72 k-points, spin-polarised, light settings) on 4 vCPUs (AMD EPYC), summing to 2.6 min.", "r²SCAN single point, 2 runs (20 atoms, spin-polarised, light settings): 18 s (72 k-points) and 26 s (100 k-points) on 16 vCPUs (AMD EPYC).", "r²SCAN relaxation, 2 runs (10 atoms, 5 steps): 10 s (243 k-points) and 15 s (512 k-points) on 16 vCPUs (AMD EPYC).", "r²SCAN single point with band energies (10 atoms, 243 k-points, bands at 127 k-points): 11 s on 16 vCPUs (AMD EPYC).", "r²SCAN single point with density of states (10 atoms, 147 k-points, 1,176-point k-mesh for the density of states): 12 s on 16 vCPUs (AMD EPYC).", "r²SCAN+SOC single point with density of states (10 atoms, 147 k-points, 1,176-point k-mesh for the density of states): 27 s on 16 vCPUs (AMD EPYC).", "Together these used 43 vCPU-minutes."]}}